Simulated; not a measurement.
{"formula": "Hf2NbIn", "space_group": "P4/mmm", "property": "plasma frequency and Fermi velocity", "method": {"name": "r²SCAN", "program": "The DFT code and BoltzTraP2 26.3.1", "known_error": "In our tests on 28 metals, its plasma frequencies missed the measured ones by 13% in the median and were mostly too high, most of all in the magnets Fe and FeSn, at 1.7 and 2.6 times the measured."}, "notes": ["BoltzTraP2 interpolated the bands from 224 irreducible k-points. The sums over the Fermi surface are at 300 K, without spin–orbit coupling. The plasma frequency is Drude's, unscreened. All electrons are taken to have one mean free path λ, which isn't calculated. Correlations that make electrons heavier are left out."], "values": {"plasma_frequency_eV": 4.5, "rms_fermi_velocity_1e5_m_per_s": 4.43, "resistivity_times_mean_free_path_1e-16_ohm_m2": 11.4, "lowest_plasma_frequency_eV": 3.08, "highest_plasma_frequency_eV": 5.07, "resistivity_times_mean_free_path_along_best_axis_1e-16_ohm_m2": 9.12, "resistivity_times_mean_free_path_along_worst_axis_1e-16_ohm_m2": 22.6}, "structure": {"cell": {"a": 3.517, "c": 6.753}, "sites": [["Hf", "2g", 0, 0, 0.231], ["Nb", "1c", 0.5, 0.5, 0], ["In", "1d", 0.5, 0.5, 0.5]], "relaxed_in": "r²SCAN", "starting_structure": "a calculated one from the Open Quantum Materials Database"}, "ground_state": {"method": "r²SCAN", "program": "dft", "energy_above_hull_meV_per_atom": 0, "magnetic_order": "none"}, "notes_on_the_results": {"notes": ["The plasma frequency is 5.07 eV in the ab plane and 3.08 along c, with a root mean square of 4.50. On their own k-mesh, these sums have 0.82 states per eV and atom at the Fermi level.", "The resistivity times λ is 9.12 × 10⁻¹⁶ Ω m² in the ab plane and 22.6 along c, with a harmonic mean of 11.4."]}, "run_times": {"this_property": ["r²SCAN single point with band energies, 3 runs (4 atoms, 512 k-points): from 10 s (bands at 105 k-points) to 23 s (bands at 320 k-points) on 4 vCPUs (AMD EPYC), summing to 49 s.", "BoltzTraP2, band interpolation and Boltzmann transport, 2 runs (4 atoms, 4 bands): 5 s (105 irreducible k-points) and 5 s (224 irreducible k-points) on 4 vCPUs (AMD EPYC).", "Together these used 3.9 vCPU-minutes."]}}